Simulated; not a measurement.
{"formula": "C12H28N6NiS2", "space_group": "P-1", "property": "relaxed structure and formation energy", "method": {"name": "r²SCAN+rVV10", "program": "dft", "known_error": "On molecular and organic crystals with hydrogen in our tests, none with a Hubbard U, it put 14 formation energies 0.1 eV per atom below their measured enthalpies, and made volumes 5% too small, on average. Its competing phases and elements may have used any of our builds. Put on one zero, their energies agreed within 0.13 meV per atom in nine of ten, but about one magnetic run in fifty ended in another state."}, "notes": ["The hull is built from a list of measured and predicted phases of these elements, in the same method. Most of those were relaxed by a learned potential and then loosely by DFT, which in a few left the potential's cell as it was.", "In our tests the cohesive energies of 22 transition metals missed by 0.4 eV per atom on average, and a compound carries its elements' errors in proportion.", "The formation energy leaves out zero-point energy, which matters with so much hydrogen, and in our tests those of compounds rich in N–H bonds lay 0.06 to 0.19 eV per atom below their measured enthalpies.", "The cohesive energy is relative to free atoms, and not to free molecules.", "An organic compound can lie far above the hull and still keep, since its bonds change only over high barriers.", "The groups are judged by their atoms' distances, and leave out bonds to metals.", "A label such as N1 counts that element's sites, in the structure's order.", "Our list of phases has no other structure of this formula, so none was compared.", "Without a U, the gap in r²SCAN+rVV10 of a compound with moments on an open d shell can be several times too narrow.", "r²SCAN+rVV10 can choose the wrong magnetic order, or give one to a crystal that really has none."], "caution": "Some of these results are doubtful; see the notes after them.", "values": {"formation_energy_eV_per_atom": -0.147, "energy_above_hull_meV_per_atom": 129, "cohesive_energy_eV_per_atom": 4.18, "band_gap_eV": 2.46, "gap_is_direct": false, "least_direct_gap_eV": 2.91, "density_g_per_cm3": 1.51, "volume_Å3_per_atom": 8.51, "magnetic_order": "ferromagnetic", "kind_of_order_is_decided_in_this_method": false, "net_moment_μB_per_formula_unit": 2.0, "covalent_groups_of_non_metals_per_formula_unit": {"C5H14N2": 2, "CNS": 2}, "dimensions_of_bonding": 0, "is_polar": false, "nearest_neighbours_Å": {"N–H": 1.02, "H–C": 1.09, "N–C": 1.18, "C–S": 1.63, "N–Ni": 2.01}, "neighbours": {"N1": "2 H at 1.02 Å (107° apart), 1 C at 1.47 Å and 1 Ni at 2.09 Å (C–N–Ni 120°)", "N2": "3 C (1 at 1.47 and 2 at 1.48 Å) and 1 Ni at 2.36 Å", "N3": "1 C at 1.18 Å and 1 Ni at 2.01 Å (C–N–Ni 151°)", "H1, H2, H3, H4, H7, H8, H9, H10, H11, H12, H13 and H14": "1 C at 1.09 to 1.10 Å", "H5": "1 N at 1.02 Å, facing 1 S at 2.80 Å (N–H···S 154°)", "H6": "1 N at 1.02 Å, facing 1 S at 2.58 Å (N–H···S 145°)", "Ni": "6 N (2 at 2.01, 2 at 2.09 and 2 at 2.36 Å) [NiN₆ octahedron, uneven bonds, angles 86 to 94°]", "C1 and C3": "2 H at 1.09 to 1.10 Å (107° apart), 1 N at 1.47 to 1.48 Å and 1 C at 1.51 to 1.52 Å (N–C–C 111 to 116°)", "C2": "2 H at 1.09 Å (105° apart) and 2 C at 1.51 and 1.52 Å (C–C–C 114°)", "C4 and C6": "3 H at 1.09 to 1.10 Å and 1 N at 1.47 to 1.48 Å", "C5": "1 N at 1.18 Å and 1 S at 1.63 Å (N–C–S 178°)", "S": "1 C at 1.63 Å"}, "lowest_mixture_of_other_formulas": [{"formula": "NH3", "space_group": "P2_13", "share_of_atoms": 0.327, "formation_energy_eV_per_atom": -0.365, "structure_is_from": "the Materials Project"}, {"formula": "(NH4)2S", "space_group": "Fm-3m", "share_of_atoms": 0.225, "formation_energy_eV_per_atom": -0.377, "structure_is_from": "OQMD"}, {"formula": "CH4", "space_group": "I-43m", "share_of_atoms": 0.204, "formation_energy_eV_per_atom": -0.258, "structure_is_from": "the Materials Project"}, {"formula": "C", "share_of_atoms": 0.204}, {"formula": "NiS", "space_group": "P6_3/mmc", "share_of_atoms": 0.041, "formation_energy_eV_per_atom": -0.506}], "energy_above_that_mixture_meV_per_atom": 129}, "structure": {"cell": {"a": 6.819, "b": 7.492, "c": 9.441, "alpha": 105.22, "beta": 105.84, "gamma": 105.49}, "sites": [["N", "2i", 0.0377, 0.7273, 0.973], ["N", "2i", 0.1807, 0.1117, 0.2762], ["N", "2i", 0.2752, 0.1113, 0.9614], ["H", "2i", -0.0106, 0.8569, 0.3012], ["H", "2i", 0.0717, 0.8477, 0.6513], ["H", "2i", 0.0458, 0.5196, 0.4063], ["H", "2i", 0.1315, 0.502, 0.8527], ["H", "2i", 0.1063, 0.3683, 0.0346], ["H", "2i", 0.1544, 0.744, 0.0747], ["H", "2i", 0.1941, 0.2984, 0.4907], ["H", "2i", 0.2516, 0.7399, 0.8519], ["H", "2i", 0.2346, 1.0095, 0.4674], ["H", "2i", 0.2505, 0.8587, 0.2962], ["H", "2i", 0.2371, 0.5073, 0.3177], ["H", "2i", 0.4403, 0.3382, 0.2713], ["H", "2i", 0.4797, 0.1121, 0.2569], ["H", "2i", 0.5046, 0.2728, 0.4431], ["Ni", "1a", 0, 0, 0], ["C", "2i", 0.0985, 0.6342, 0.842], ["C", "2i", 0.079, 0.4201, 0.3159], ["C", "2i", 0.0925, 0.2446, 0.3642], ["C", "2i", 0.1612, 0.9484, 0.3377], ["C", "2i", 0.3695, 0.1985, 0.8983], ["C", "2i", 0.4151, 0.2161, 0.3147], ["S", "2i", 0.509, 0.6846, 0.1948]], "relaxed_in": "r²SCAN+rVV10", "before_relaxation": {"source": "a measured one from the Crystallography Open Database", "space_group": "P-1", "cell": {"a": 7.306, "b": 8.196, "c": 9.315, "alpha": 98.51, "beta": 107.5, "gamma": 112.93}, "sites": [["N", "2i", 0.0253, 0.7511, 0.9601], ["N", "2i", 0.185, 0.0787, 0.2725], ["N", "2i", 0.2752, 0.1385, 0.9647], ["H", "2i", 0.01, 0.819, 0.284], ["H", "2i", 0.056, 0.924, 0.66], ["H", "2i", 0.066, 0.398, 0.406], ["H", "2i", 0.089, 0.573, 0.828], ["H", "2i", 0.095, 0.332, 0.045], ["H", "2i", 0.124, 0.757, 0.046], ["H", "2i", 0.189, 0.208, 0.477], ["H", "2i", 0.207, 0.781, 0.841], ["H", "2i", 0.229, 0.944, 0.441], ["H", "2i", 0.242, 0.858, 0.289], ["H", "2i", 0.245, 0.439, 0.346], ["H", "2i", 0.435, 0.309, 0.281], ["H", "2i", 0.466, 0.125, 0.264], ["H", "2i", 0.489, 0.234, 0.429], ["Ni", "1a", 0, 0, 0], ["C", "2i", 0.0741, 0.6856, 0.8264], ["C", "2i", 0.0946, 0.3461, 0.3293], ["C", "2i", 0.0999, 0.1734, 0.3646], ["C", "2i", 0.1611, 0.9128, 0.326], ["C", "2i", 0.3855, 0.2166, 0.9058], ["C", "2i", 0.417, 0.1971, 0.3172], ["S", "2i", 0.4667, 0.6782, 0.1846]]}}, "measured": ["The calculation began from the structure of COD 2006700 (Acta Crystallographica C, 1997, doi:10.1107/S010827019700588X)."], "notes_on_the_results": {"notes": ["DFT reaches this structure both by itself and after a learned potential has taken the relaxation's first steps. No distortion of lower symmetry was looked for, except any that an order of spins or orbitals brings, so the crystal may be unstable against one.", "Another state ties with parallel spins, which are shown by convention.", "The lowest orders that were compared lie within 1 meV per magnetic atom of each other, so in this method the crystal would order only below about 10 K, if at all, unless other pairs of spins couple more strongly.", "The crystal's relaxation moved far from the starting structure.", "Its volume ends 11% smaller and its cell's b ends 9% shorter than in the measured structure from which it began. The calculation leaves out thermal and zero-point expansion.", "The strongest bonds, judged by their lengths, form separate NiC₁₂N₆H₂₈S₂ groups, and the shortest contact between those is H–H at 2.09 Å. Between atoms other than H it is C–C at 3.44 Å.", "The formation energy is relative to N₂ molecules, H₂ molecules, ferromagnetic fcc Ni, graphite and orthorhombic S₈.", "The magnetic order is undecided, since the lowest states are too close to rank with confidence.", "The gap depends on the order: in r²SCAN+rVV10 and on the same k-points, another state, with opposed spins and no net moment, has a gap that is 0.08 eV wider.", "The band gap runs from the top of the valence bands at a point near k = (−0.37, 0.64, 0.01) in the majority spin to the bottom of the conduction bands at Γ in the other. The least direct gap within one spin lies at a point near k = (−0.19, 0.19, 0.11). Here k is in the reciprocal axes of the conventional cell."]}, "run_times": {"relaxation_and_ground_state": ["The learned potential PET-OMat, first guess at the structure, which DFT may not use (49 atoms): 68 s on 4 vCPUs (AMD EPYC).", "r²SCAN+rVV10 single point, 26 runs: from 5 s (49 atoms, 18 k-points, spin-polarised, light settings) to 35 s (98 atoms, 40 k-points, spin-polarised, light settings) on 16 vCPUs, summing to 5.6 min.", "r²SCAN+rVV10 relaxation, 9 runs (spin-polarised): from 13 s (49 atoms, 18 k-points, 2 steps) to 67 s (98 atoms, 12 k-points, 15 steps) on 16 vCPUs, summing to 5.2 min.", "r²SCAN+rVV10 single point with band energies, 3 runs (49 atoms, 96 k-points, spin-polarised): from 25 s (bands at 63 k-points) to 39 s (bands at 117 k-points) on 16 vCPUs (AMD EPYC), summing to 89 s.", "Together these used 3.4 vCPU-hours."]}}